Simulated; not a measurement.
{"formula": "CuF2", "space_group": "Pbca", "property": "magnetic ordering temperature, exchange couplings and magnons", "method": {"name": "r²SCAN+U (U = 3 eV on Cu) fit to collinear orders' energies, with a classical Monte Carlo", "program": "The DFT code and UppASD 6.0.2", "known_error": "Our tests had too few crystals with such spins to give its error."}, "notes": ["These values belong to the calculated collinear order, which may well not be the real one, and another order would have others.", "The couplings are from the energies of collinear orders, with the relaxed crystal held. 15 runs were made, in cells of up to 24 atoms. The k-meshes have 36 to 72 points.", "The Curie–Weiss temperature is much rougher than an ordering temperature, and can have the wrong sign where couplings compete.", "With the same couplings, quantum spins S would have mean-field and Curie–Weiss temperatures (S + 1)/S times as large as these classical ones.", "With a U the couplings and magnons may still be too strong. Classical spins order too low, which can hide that in the temperature.", "The remaining notes are on the crystal's structure and ground state.", "In our tests on five chlorides and bromides, the gap in r²SCAN with a U was up to 1.5 eV too narrow. We have tested no fluoride, whose gap may be several eV too narrow.", "r²SCAN+U can choose the wrong magnetic order, or give one to a crystal that really has none."], "structure": {"cell": {"a": 4.697, "b": 5.061, "c": 5.469}, "sites": [["Cu", "4a", 0, 0, 0], ["F", "8c", 0.1734, 0.185, 0.3773]], "relaxed_in": "r²SCAN+U (U = 3 eV on Cu)", "starting_structure": "a calculated one from the Alexandria database"}, "values": {"neel_temperature_K": null}, "ground_state": {"method": "r²SCAN+U", "program": "dft", "energy_above_hull_meV_per_atom": 15, "magnetic_order": "antiferromagnetic"}, "notes_on_the_results": {"notes": ["Without a U, this fit gave KCuF₃ five times its measured temperature, so with spins on Cu none of the figures below is given as a value.", "They are fitted to E = −Σ J e·e over pairs of unit vectors, so a positive J favours parallel spins. There are 7 couplings, out to 6.0 Å, which take in those of longer bonds. Of the couplings, 2 are too small to tell from none, and taken as none. The fit has no separate term for one bond within that reach, at 5.99 Å, so its coupling is either missing or taken in by others. The fit misses the energies by 0.02 meV per spin, where those energies span 19 meV per spin. The spins are Cu 1.0 μB, by the orders' net moments.", "The chief couplings in meV, each with the first atom's number of such neighbours and how their spins lie: Cu–Cu −4.29 (4 at 3.45 Å, opposed), +0.16 (4 at 3.60 Å, opposed), +0.33 (4 at 3.73 Å, parallel), −0.11 (2 at 5.06 Å, parallel), +0.03 (4 at 5.99 Å, parallel).", "All of one atom's couplings add up to: Cu +17.7 meV. In such a sum each counts as positive where it favours this order. In the model, parallel spins lie 17 meV per spin above this order, with the structure held.", "In the model this order is stable against every small turn, so no spiral, canting or other order lies lower.", "In a classical Monte Carlo (UppASD) it orders at 41 K, against 69 K in mean field. The Curie–Weiss temperature is −59 K for these classical spins.", "Magnons, by UppASD's linear spin-wave theory without anisotropy: their band is 38 meV wide, and long waves travel at 13 km/s in the fastest direction and 3.0 in the slowest.", "The remaining notes are on the crystal's structure and ground state.", "The crystal lies 15 meV per atom above another structure of this formula, a measured one (COD 1533167) in space group P2_1/c."]}, "run_times": {"this_property": ["r²SCAN+U single point, 14 runs (spin-polarised): from 7 s (12 atoms, 72 k-points) to 32 s (24 atoms, 48 k-points) on 4 vCPUs (AMD EPYC), summing to 5.0 min.", "r²SCAN+U single point (24 atoms, 45 k-points, spin-polarised): 12 s on 16 vCPUs (AMD EPYC).", "UppASD, classical Heisenberg Monte Carlo temperature scan with the model's ground state and spin waves (4 spins and 36 couplings per cell, supercells of some thousands of spins): 39 s on 16 vCPUs (AMD EPYC).", "Together these used 34 vCPU-minutes."]}}